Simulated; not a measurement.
{"formula": "GdBiCr2O8", "space_group": "Imm2", "property": "relaxed structure and formation energy", "method": {"name": "r²SCAN+U (U = 1 eV on Cr)", "program": "dft", "known_error": "On oxides and halides with a U in our tests, it missed measured formation enthalpies by 0.03 eV per atom and volumes by 1% on average. Its competing phases and elements may have used any of our builds. Put on one zero, their energies agreed within 0.13 meV per atom in nine of ten, but about one magnetic run in fifty ended in another state."}, "notes": ["A learned potential took the relaxation's first steps, and DFT finished it. No distortion of lower symmetry was looked for, except any that an order of spins or orbitals brings, so the crystal may be unstable against one.", "The values with spin–orbit coupling rest on a further run, with no atom moved and the spins started along c. All the others leave it out. In our tests on four compounds of Pb, formation energies lay 0.12 eV per atom below measured enthalpies on average without the coupling, and 0.03 below with it.", "The hull is built from a list of measured and predicted phases of these elements, in the same method. Most of those were relaxed by a learned potential and then loosely by DFT, which in a few left the potential's cell as it was.", "The energies of the metals with a U, and of O₂, F₂ and Cl₂, each have a shift that is fitted to measured formation enthalpies.", "A label such as Cr1 counts that element's sites, in the structure's order.", "Our list of phases has no other structure of this formula, so none was compared.", "In our tests on oxides, the gap in r²SCAN with a U missed measured ones by 0.5 eV on average, and was about as often too wide as too narrow.", "r²SCAN+U can choose the wrong magnetic order, or give one to a crystal that really has none.", "With a U, an order of the d orbitals can distort a crystal far more than it really does."], "caution": "Some of these results are doubtful; see the notes after them.", "values": {"formation_energy_eV_per_atom": -2.186, "energy_above_hull_meV_per_atom": 44, "band_gap_eV": 0.31, "gap_is_direct": false, "least_direct_gap_eV": 0.37, "density_g_per_cm3": 5.94, "volume_Å3_per_atom": 13.95, "magnetic_order": "ferrimagnetic", "kind_of_order_is_decided_in_this_method": true, "net_moment_μB_per_formula_unit": 5.0, "formation_energy_with_spin_orbit_eV_per_atom": -2.141, "band_gap_with_spin_orbit_eV": 0.29, "dimensions_of_bonding": 3, "is_polar": true, "nearest_neighbours_Å": {"Cr–O": 1.66, "Bi–O": 2.31, "Gd–O": 2.35}, "neighbours": {"Gd": "8 O (2 at 2.35, 2 at 2.37 and 4 at 2.45 Å) [distorted GdO₈ triangular dodecahedron]", "Bi": "8 O (6 at 2.31 to 2.41 and 2 at 2.70 Å)", "Cr1 and Cr2": "4 O at 1.66 to 1.74 Å [CrO₄ tetrahedron, angles 95 to 115°]", "O1, O2 and O3": "1 Cr at 1.69 to 1.74 Å, 1 Bi at 2.31 to 2.41 Å and 1 Gd at 2.37 to 2.45 Å", "O4": "1 Cr at 1.66 Å, 1 Gd at 2.35 Å and 1 Bi at 2.70 Å"}, "shortest_distances_of_other_pairs_Å": {"Bi–Cr": 3.1, "Gd–Cr": 3.2, "Gd–Bi": 3.88, "Cr–Cr": 3.92}, "lowest_mixture_of_other_formulas": [{"formula": "Bi6Cr2O15", "space_group": "Ccc2", "share_of_atoms": 0.319, "formation_energy_eV_per_atom": -1.566, "structure_is_from": "the Materials Project"}, {"formula": "GdCrO4", "space_group": "I4_1/amd", "share_of_atoms": 0.3, "formation_energy_eV_per_atom": -2.749, "structure_is_from": "the Materials Project"}, {"formula": "Gd2Cr3O12", "space_group": "P-42_1m", "share_of_atoms": 0.283, "formation_energy_eV_per_atom": -2.382, "structure_is_by_analogy": true}, {"formula": "Cr2O3", "space_group": "R-3c", "share_of_atoms": 0.097, "formation_energy_eV_per_atom": -2.375, "structure_is_from": "the Materials Project"}], "energy_above_that_mixture_meV_per_atom": 44}, "structure": {"cell": {"a": 7.204, "b": 7.267, "c": 6.393}, "sites": [["Gd", "2a", 0, 0, 0], ["Bi", "2b", 0, 0.5, 0.2733], ["Cr", "2a", 0, 0, 0.5002], ["Cr", "2b", 0, 0.5, 0.7585], ["O", "4c", 0.1776, 0, 0.6732], ["O", "4c", 0.3221, 0, 0.0738], ["O", "4d", 0, 0.1775, 0.3252], ["O", "4d", 0, 0.3131, 0.9075]], "relaxed_in": "r²SCAN+U (U = 1 eV on Cr)", "before_relaxation": {"source": "a calculated one, made by putting other elements into a structure from the Materials Project or the Crystallography Open Database and relaxing it with the learned potential PET-OMat", "space_group": "I-4m2", "cell": {"a": 7.315, "c": 6.419}, "sites": [["Gd", "2a", 0, 0, 0], ["Bi", "2c", 0, 0.5, 0.25], ["Cr", "2b", 0, 0, 0.5], ["Cr", "2d", 0, 0.5, 0.75], ["O", "8i", 0.1782, 0, 0.6758], ["O", "8i", 0.3191, 0, 0.0775]]}}, "notes_on_the_results": {"notes": ["The crystal's relaxation began in space group I-4m2 with 12 atoms in the primitive cell, and didn't keep that symmetry.", "Through its 8 O, Gd shares edges with 4 Bi and 2 Cr, and corners with 4 Cr. Through its 8 O, Bi shares edges with 4 Gd and 2 Cr, and corners with 4 Cr. Through its 4 O, Cr1 shares edges with 2 Gd, and corners with 4 Bi. Through its 4 O, Cr2 shares edges with 2 Bi, and corners with 4 Gd.", "The formation energy is relative to ferromagnetic hcp Gd, rhombohedral Bi, Cr's fitted energy and O₂'s fitted energy.", "Occupations of the d shells' natural orbitals, out of 1 for each spin, with U = 1 eV on Cr: Cr1, majority 0.94, 0.44, 0.43, 0.42, 0.36 and minority 0.39 × 2, 0.34, 0.31, 0.26; Cr2, majority 0.96, 0.46, 0.44, 0.41, 0.38 and minority 0.37 × 2, 0.36, 0.32, 0.24.", "The electrons with a U may settle in several states, and this is the lowest that a search found in this cell. The orbitals with a U have less symmetry than the starting structure, and the atoms were free to follow.", "The band gap is indirect, from the zone-boundary point k = (0, 1, 0) to the zone-boundary point k = (0.5, 0.5, 0). Both edges of the gap belong to the minority spin. The least direct gap within one spin lies at the zone-boundary point k = (0, 1, 0). Here k is in the reciprocal axes of the conventional cell.", "Spin–orbit coupling changes the gap by at most a third, and on average narrows the direct gaps by under a third of the least one, so the bands are taken not to be inverted by it."]}, "run_times": {"relaxation_and_ground_state": ["r²SCAN+U single point, 58 runs (spin-polarised): from 9 s (12 atoms, 5×5×5 k-mesh, light settings) to 5.3 min (24 atoms, 108 k-points) on 4 vCPUs, summing to 51 min.", "r²SCAN+U single point, 7 runs (spin-polarised): from 8 s (24 atoms, 36 k-points, light settings) to 35 s (24 atoms, 64 k-points, light settings) on 16 vCPUs, summing to 1.9 min.", "r²SCAN+U search for the lowest filling of the orbitals, 3 runs (spin-polarised, light settings): from 28 s (24 atoms, 9 k-points) to 3.1 min (12 atoms, 3×3×3 k-mesh) on 4 vCPUs (Intel Xeon 6975P-C), summing to 6.6 min.", "r²SCAN+U relaxation, 6 runs (spin-polarised): from 80 s (24 atoms, 54 k-points, 8 steps) to 4.2 min (24 atoms, 63 k-points, 10 steps) on 4 vCPUs, summing to 15 min.", "r²SCAN+U relaxation (12 atoms, 6×6×6 k-mesh, spin-polarised, 2 steps): 4 s on one H100 GPU.", "r²SCAN+U relaxation, 2 runs (spin-polarised): 22 s (24 atoms, 108 k-points, 2 steps) and 25 s (12 atoms, 6×6×6 k-mesh, 6 steps) on 16 vCPUs.", "r²SCAN+U single point with band energies, 4 runs (12 atoms, spin-polarised): from 36 s (4×4×4 k-mesh, bands at 19 k-points) to 83 s (6×6×6 k-mesh, bands at 240 k-points) on 4 vCPUs, summing to 3.3 min.", "r²SCAN+U+SOC single point with band energies, 2 runs (12 atoms, 4×4×4 k-mesh): 25 s (bands at 19 k-points) and 43 s (with a search for the band edges over many further k-points) on 16 vCPUs.", "Together these used 6.1 vCPU-hours and 4 s of an H100."]}}